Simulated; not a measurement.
{"series": "Core levels of the products of the adsorption of GaMe3 on the close-packed faces of bare metals", "what_changes": "the metal", "about": "These values are gathered from the members' own records, and the series may have further members that aren't given here. A pair of members is compared in the methods that have both. The methods disagree on it if two put it in opposite orders, each by more than any stated margin, and it's otherwise too close to tell if one is within that margin. Signs are counted likewise. A percentage is null where the mean size is within the margin. Agreement between methods doesn't show that they're right.", "quantities": [{"quantity": "Ga 2p3/2 binding energy from the Fermi level, in eV", "methods_and_checks": ["Plane-wave PAW DFT in VASP 6.6.1, as the difference of total energies with and without a core hole, corrected on a surface for the hole's periodic images. Each functional takes the same structure, which r²SCAN+rVV10 in our DFT code relaxed, mostly from a learned potential's proposal. Each element's binding energies are tied to one measured line, so the functionals' agreement on their size shows little, and it's their changes between members that test them. The runs have a frozen core, and on our test molecules r²SCAN's 2p shifts of Al, Si, P and S were on average 6 to 7% larger than all-electron PySCF's, by up to 0.6 eV, and some metals' were off by as large a share or more. A small shift whose initial- and final-state parts nearly cancel can be off by a larger one. A member with unlike atoms of an element gives the sort that its note names. Unless the quantity names an element, that atom can be of another element from one member to the next, as the one that binds comes first. Outside metals each face has its own zero, its vacuum level, so a change of binding energy between faces includes that of their potentials, and spectra wouldn't show it as it stands. Members can differ in their site and coverage, and their own records have the known errors."], "members": [{"member": "bare Al(111)", "note": "2p3/2 of Ga in C2H6Ga, bonded to 2 C, and to 2 Al of the surface; its sort is unchecked against measurements", "r²SCAN": 1116.19, "RPBE": 1116.19, "PBEsol": 1116.19}, {"member": "bare Co(0001)", "note": "2p3/2 of Ga in CH3Ga, bonded to C, and to 3 Co of the surface; its sort is unchecked against measurements", "r²SCAN": 1116.37, "RPBE": 1116.31, "PBEsol": 1116.29}, {"member": "bare Mo(110)", "note": "2p3/2 of Ga in CH3Ga, bonded to C, and to 4 Mo of the surface; its sort is unchecked against measurements", "r²SCAN": 1115.79, "RPBE": 1115.84, "PBEsol": 1115.85}, {"member": "bare Ru(0001)", "note": "2p3/2 of Ga in CH3Ga, bonded to C, and to 3 Ru of the surface; its sort is unchecked against measurements", "r²SCAN": 1116.04, "RPBE": 1116.08, "PBEsol": 1116.07}, {"member": "bare Rh(111)", "note": "2p3/2 of Ga in CH3Ga, bonded to C, and to 3 Rh of the surface; its sort is unchecked against measurements", "r²SCAN": 1116.1, "RPBE": 1116.12, "PBEsol": 1116.1}, {"member": "bare Pd(111)", "note": "2p3/2 of Ga in CH3Ga, bonded to C, and to 3 Pd of the surface; its sort is unchecked against measurements", "r²SCAN": 1116.2, "RPBE": 1116.23, "PBEsol": 1116.19}, {"member": "bare Ta(110)", "note": "2p3/2 of Ga in CH3Ga, bonded to C, and to 3 Ta of the surface; its sort is unchecked against measurements", "r²SCAN": 1115.97, "RPBE": 1116.01, "PBEsol": 1116.02}, {"member": "bare W(110)", "note": "2p3/2 of Ga in CH3Ga, bonded to C, and to 4 W of the surface; its sort is unchecked against measurements", "r²SCAN": 1115.75, "RPBE": 1115.81, "PBEsol": 1115.82}, {"member": "bare Ir(111)", "note": "2p3/2 of Ga in CH3Ga, bonded to C, and to 3 Ir of the surface; its sort is unchecked against measurements", "r²SCAN": 1116.11, "RPBE": 1116.13, "PBEsol": 1116.11}, {"member": "bare Pt(111)", "note": "2p3/2 of Ga in CH3Ga, bonded to C, and to 3 Pt of the surface; its sort is unchecked against measurements", "r²SCAN": 1116.26, "RPBE": 1116.28, "PBEsol": 1116.24}], "agreement": {"margin": 0.1, "all methods": {"on_each_member's_sign": {"agree": 10, "disagree": 0}, "on_each_pair's_order": {"agree": 28, "disagree": 0, "too_close_to_tell": 17}}, "RPBE against r²SCAN": {"on_each_member's_sign": {"agree": 10, "disagree": 0}, "on_each_pair's_order": {"agree": 31, "disagree": 0, "too_close_to_tell": 14}, "mean_difference": 0.022, "mean_absolute_difference_as_percent_of_the_mean_size": 0.0, "mean_absolute_difference_in_changes_between_members_as_percent_of_their_mean_size": 15.3}, "PBEsol against r²SCAN": {"on_each_member's_sign": {"agree": 10, "disagree": 0}, "on_each_pair's_order": {"agree": 28, "disagree": 0, "too_close_to_tell": 17}, "mean_difference": 0.01, "mean_absolute_difference_as_percent_of_the_mean_size": 0.0, "mean_absolute_difference_in_changes_between_members_as_percent_of_their_mean_size": 21.9}}}, {"quantity": "shift from free GaMe3's Ga bonded to 3 C, in eV", "methods_and_checks": ["Plane-wave PAW DFT in VASP 6.6.1, as the difference of total energies with and without a core hole, corrected on a surface for the hole's periodic images. Each functional takes the same structure, which r²SCAN+rVV10 in our DFT code relaxed, mostly from a learned potential's proposal. Each element's binding energies are tied to one measured line, so the functionals' agreement on their size shows little, and it's their changes between members that test them. The runs have a frozen core, and on our test molecules r²SCAN's 2p shifts of Al, Si, P and S were on average 6 to 7% larger than all-electron PySCF's, by up to 0.6 eV, and some metals' were off by as large a share or more. A small shift whose initial- and final-state parts nearly cancel can be off by a larger one. A member with unlike atoms of an element gives the sort that its note names. Unless the quantity names an element, that atom can be of another element from one member to the next, as the one that binds comes first. Outside metals each face has its own zero, its vacuum level, so a change of binding energy between faces includes that of their potentials, and spectra wouldn't show it as it stands. Members can differ in their site and coverage, and their own records have the known errors."], "members": [{"member": "bare Al(111)", "note": "2p3/2 of Ga in C2H6Ga, bonded to 2 C, and to 2 Al of the surface; counted from free GaMe3's Ga bonded to 3 C; its sort is unchecked against measurements", "r²SCAN": -2.89, "RPBE": -2.86, "PBEsol": -2.79}, {"member": "bare Co(0001)", "note": "2p3/2 of Ga in CH3Ga, bonded to C, and to 3 Co of the surface; counted from free GaMe3's Ga bonded to 3 C; its sort is unchecked against measurements", "r²SCAN": -1.77, "RPBE": -1.92, "PBEsol": -1.68}, {"member": "bare Mo(110)", "note": "2p3/2 of Ga in CH3Ga, bonded to C, and to 4 Mo of the surface; counted from free GaMe3's Ga bonded to 3 C; its sort is unchecked against measurements", "r²SCAN": -2.73, "RPBE": -2.72, "PBEsol": -2.48}, {"member": "bare Ru(0001)", "note": "2p3/2 of Ga in CH3Ga, bonded to C, and to 3 Ru of the surface; counted from free GaMe3's Ga bonded to 3 C; its sort is unchecked against measurements", "r²SCAN": -2.07, "RPBE": -2.07, "PBEsol": -1.83}, {"member": "bare Rh(111)", "note": "2p3/2 of Ga in CH3Ga, bonded to C, and to 3 Rh of the surface; counted from free GaMe3's Ga bonded to 3 C; its sort is unchecked against measurements", "r²SCAN": -1.93, "RPBE": -1.92, "PBEsol": -1.69}, {"member": "bare Pd(111)", "note": "2p3/2 of Ga in CH3Ga, bonded to C, and to 3 Pd of the surface; counted from free GaMe3's Ga bonded to 3 C; its sort is unchecked against measurements", "r²SCAN": -1.68, "RPBE": -1.7, "PBEsol": -1.48}, {"member": "bare Ta(110)", "note": "2p3/2 of Ga in CH3Ga, bonded to C, and to 3 Ta of the surface; counted from free GaMe3's Ga bonded to 3 C; its sort is unchecked against measurements", "r²SCAN": -2.3, "RPBE": -2.33, "PBEsol": -2.17}, {"member": "bare W(110)", "note": "2p3/2 of Ga in CH3Ga, bonded to C, and to 4 W of the surface; counted from free GaMe3's Ga bonded to 3 C; its sort is unchecked against measurements", "r²SCAN": -2.49, "RPBE": -2.52, "PBEsol": -2.34}, {"member": "bare Ir(111)", "note": "2p3/2 of Ga in CH3Ga, bonded to C, and to 3 Ir of the surface; counted from free GaMe3's Ga bonded to 3 C; its sort is unchecked against measurements", "r²SCAN": -1.49, "RPBE": -1.52, "PBEsol": -1.31}, {"member": "bare Pt(111)", "note": "2p3/2 of Ga in CH3Ga, bonded to C, and to 3 Pt of the surface; counted from free GaMe3's Ga bonded to 3 C; its sort is unchecked against measurements", "r²SCAN": -1.11, "RPBE": -1.2, "PBEsol": -0.99}], "agreement": {"margin": 0.1, "all methods": {"on_each_member's_sign": {"agree": 10, "disagree": 0}, "on_each_pair's_order": {"agree": 43, "disagree": 0, "too_close_to_tell": 2}}, "RPBE against r²SCAN": {"on_each_member's_sign": {"agree": 10, "disagree": 0}, "on_each_pair's_order": {"agree": 43, "disagree": 0, "too_close_to_tell": 2}, "mean_difference": -0.03, "mean_absolute_difference_as_percent_of_the_mean_size": 2.0, "mean_absolute_difference_in_changes_between_members_as_percent_of_their_mean_size": 8.6}, "PBEsol against r²SCAN": {"on_each_member's_sign": {"agree": 10, "disagree": 0}, "on_each_pair's_order": {"agree": 43, "disagree": 0, "too_close_to_tell": 2}, "mean_difference": 0.17, "mean_absolute_difference_as_percent_of_the_mean_size": 8.3, "mean_absolute_difference_in_changes_between_members_as_percent_of_their_mean_size": 10.7}}}, {"quantity": "C 1s binding energy from the Fermi level, in eV", "methods_and_checks": ["Plane-wave PAW DFT in VASP 6.6.1, as the difference of total energies with and without a core hole, corrected on a surface for the hole's periodic images. Each functional takes the same structure, which r²SCAN+rVV10 in our DFT code relaxed, mostly from a learned potential's proposal. Each element's binding energies are tied to one measured line, so the functionals' agreement on their size shows little, and it's their changes between members that test them. The runs have a frozen core, and on our test molecules r²SCAN's 2p shifts of Al, Si, P and S were on average 6 to 7% larger than all-electron PySCF's, by up to 0.6 eV, and some metals' were off by as large a share or more. A small shift whose initial- and final-state parts nearly cancel can be off by a larger one. A member with unlike atoms of an element gives the sort that its note names. Unless the quantity names an element, that atom can be of another element from one member to the next, as the one that binds comes first. Outside metals each face has its own zero, its vacuum level, so a change of binding energy between faces includes that of their potentials, and spectra wouldn't show it as it stands. Members can differ in their site and coverage, and their own records have the known errors."], "members": [{"member": "bare Al(111)", "note": "1s of C in CH3, bonded to 3 H, and to Al of the surface; its sort is unchecked against measurements", "r²SCAN": 283.05, "RPBE": 283.12, "PBEsol": 283.19}, {"member": "bare Co(0001)", "note": "1s of C in CH3, bonded to 3 H, and to 3 Co of the surface; its sort is unchecked against measurements", "r²SCAN": 283.86, "RPBE": 283.95, "PBEsol": 284.0}, {"member": "bare Mo(110)", "note": "1s of C in CH3, bonded to 3 H, and to 3 Mo of the surface; its sort is unchecked against measurements", "r²SCAN": 284.12, "RPBE": 284.18, "PBEsol": 284.24}, {"member": "bare Ru(0001)", "note": "1s of C in CH3, bonded to 3 H, and to 3 Ru of the surface; its sort is unchecked against measurements", "r²SCAN": 284.15, "RPBE": 284.22, "PBEsol": 284.27}, {"member": "bare Rh(111)", "note": "1s of C in CH3, bonded to 3 H, and to 3 Rh of the surface; its sort is unchecked against measurements", "r²SCAN": 284.06, "RPBE": 284.15, "PBEsol": 284.2}, {"member": "bare Pd(111)", "note": "1s of C in CH3, bonded to 3 H, and to Pd of the surface; its sort is unchecked against measurements", "r²SCAN": 282.86, "RPBE": 282.93, "PBEsol": 282.92}, {"member": "bare Ta(110)", "note": "1s of C in CH3, bonded to 3 H, and to 3 Ta of the surface; its sort is unchecked against measurements", "r²SCAN": 284.27, "RPBE": 284.32, "PBEsol": 284.37}, {"member": "bare W(110)", "note": "1s of C in CH3, bonded to 3 H, and to 3 W of the surface; its sort is unchecked against measurements", "r²SCAN": 284.37, "RPBE": 284.43, "PBEsol": 284.49}, {"member": "bare Ir(111)", "note": "1s of C in CH3, bonded to 3 H, and to Ir of the surface; its sort is unchecked against measurements", "r²SCAN": 282.68, "RPBE": 282.8, "PBEsol": 282.8}, {"member": "bare Pt(111)", "note": "1s of C in CH3, bonded to 3 H, and to Pt of the surface; its sort is unchecked against measurements", "r²SCAN": 282.97, "RPBE": 283.06, "PBEsol": 283.03}], "agreement": {"margin": 0.1, "all methods": {"on_each_member's_sign": {"agree": 10, "disagree": 0}, "on_each_pair's_order": {"agree": 39, "disagree": 0, "too_close_to_tell": 6}}, "RPBE against r²SCAN": {"on_each_member's_sign": {"agree": 10, "disagree": 0}, "on_each_pair's_order": {"agree": 39, "disagree": 0, "too_close_to_tell": 6}, "mean_difference": 0.077, "mean_absolute_difference_as_percent_of_the_mean_size": 0.0, "mean_absolute_difference_in_changes_between_members_as_percent_of_their_mean_size": 3.1}, "PBEsol against r²SCAN": {"on_each_member's_sign": {"agree": 10, "disagree": 0}, "on_each_pair's_order": {"agree": 39, "disagree": 0, "too_close_to_tell": 6}, "mean_difference": 0.112, "mean_absolute_difference_as_percent_of_the_mean_size": 0.0, "mean_absolute_difference_in_changes_between_members_as_percent_of_their_mean_size": 4.3}}}, {"quantity": "shift from free GaMe3's C bonded to 3 H and Ga, in eV", "methods_and_checks": ["Plane-wave PAW DFT in VASP 6.6.1, as the difference of total energies with and without a core hole, corrected on a surface for the hole's periodic images. Each functional takes the same structure, which r²SCAN+rVV10 in our DFT code relaxed, mostly from a learned potential's proposal. Each element's binding energies are tied to one measured line, so the functionals' agreement on their size shows little, and it's their changes between members that test them. The runs have a frozen core, and on our test molecules r²SCAN's 2p shifts of Al, Si, P and S were on average 6 to 7% larger than all-electron PySCF's, by up to 0.6 eV, and some metals' were off by as large a share or more. A small shift whose initial- and final-state parts nearly cancel can be off by a larger one. A member with unlike atoms of an element gives the sort that its note names. Unless the quantity names an element, that atom can be of another element from one member to the next, as the one that binds comes first. Outside metals each face has its own zero, its vacuum level, so a change of binding energy between faces includes that of their potentials, and spectra wouldn't show it as it stands. Members can differ in their site and coverage, and their own records have the known errors."], "members": [{"member": "bare Al(111)", "note": "1s of C in CH3, bonded to 3 H, and to Al of the surface; counted from free GaMe3's C bonded to 3 H and Ga; its sort is unchecked against measurements", "r²SCAN": -2.45, "RPBE": -2.47, "PBEsol": -2.38}, {"member": "bare Co(0001)", "note": "1s of C in CH3, bonded to 3 H, and to 3 Co of the surface; counted from free GaMe3's C bonded to 3 H and Ga; its sort is unchecked against measurements", "r²SCAN": -0.7, "RPBE": -0.83, "PBEsol": -0.58}, {"member": "bare Mo(110)", "note": "1s of C in CH3, bonded to 3 H, and to 3 Mo of the surface; counted from free GaMe3's C bonded to 3 H and Ga; its sort is unchecked against measurements", "r²SCAN": -0.82, "RPBE": -0.93, "PBEsol": -0.7}, {"member": "bare Ru(0001)", "note": "1s of C in CH3, bonded to 3 H, and to 3 Ru of the surface; counted from free GaMe3's C bonded to 3 H and Ga; its sort is unchecked against measurements", "r²SCAN": -0.38, "RPBE": -0.47, "PBEsol": -0.23}, {"member": "bare Rh(111)", "note": "1s of C in CH3, bonded to 3 H, and to 3 Rh of the surface; counted from free GaMe3's C bonded to 3 H and Ga; its sort is unchecked against measurements", "r²SCAN": -0.38, "RPBE": -0.44, "PBEsol": -0.19}, {"member": "bare Pd(111)", "note": "1s of C in CH3, bonded to 3 H, and to Pd of the surface; counted from free GaMe3's C bonded to 3 H and Ga; its sort is unchecked against measurements", "r²SCAN": -1.44, "RPBE": -1.55, "PBEsol": -1.35}, {"member": "bare Ta(110)", "note": "1s of C in CH3, bonded to 3 H, and to 3 Ta of the surface; counted from free GaMe3's C bonded to 3 H and Ga; its sort is unchecked against measurements", "r²SCAN": -0.42, "RPBE": -0.58, "PBEsol": -0.42}, {"member": "bare W(110)", "note": "1s of C in CH3, bonded to 3 H, and to 3 W of the surface; counted from free GaMe3's C bonded to 3 H and Ga; its sort is unchecked against measurements", "r²SCAN": -0.29, "RPBE": -0.44, "PBEsol": -0.27}, {"member": "bare Ir(111)", "note": "1s of C in CH3, bonded to 3 H, and to Ir of the surface; counted from free GaMe3's C bonded to 3 H and Ga; its sort is unchecked against measurements", "r²SCAN": -1.34, "RPBE": -1.41, "PBEsol": -1.23}, {"member": "bare Pt(111)", "note": "1s of C in CH3, bonded to 3 H, and to Pt of the surface; counted from free GaMe3's C bonded to 3 H and Ga; its sort is unchecked against measurements", "r²SCAN": -0.82, "RPBE": -0.97, "PBEsol": -0.81}], "agreement": {"margin": 0.1, "all methods": {"on_each_member's_sign": {"agree": 10, "disagree": 0}, "on_each_pair's_order": {"agree": 37, "disagree": 0, "too_close_to_tell": 8}}, "RPBE against r²SCAN": {"on_each_member's_sign": {"agree": 10, "disagree": 0}, "on_each_pair's_order": {"agree": 37, "disagree": 0, "too_close_to_tell": 8}, "mean_difference": -0.105, "mean_absolute_difference_as_percent_of_the_mean_size": 11.6, "mean_absolute_difference_in_changes_between_members_as_percent_of_their_mean_size": 7.3}, "PBEsol against r²SCAN": {"on_each_member's_sign": {"agree": 10, "disagree": 0}, "on_each_pair's_order": {"agree": 38, "disagree": 0, "too_close_to_tell": 7}, "mean_difference": 0.088, "mean_absolute_difference_as_percent_of_the_mean_size": 9.7, "mean_absolute_difference_in_changes_between_members_as_percent_of_their_mean_size": 10.2}}}, {"quantity": "shift from the substrate's own line, of a surface atom that the species has changed, in eV", "methods_and_checks": ["Plane-wave PAW DFT in VASP 6.6.1, as the difference of total energies with and without a core hole, corrected on a surface for the hole's periodic images. Each functional takes the same structure, which r²SCAN+rVV10 in our DFT code relaxed, mostly from a learned potential's proposal. Each element's binding energies are tied to one measured line, so the functionals' agreement on their size shows little, and it's their changes between members that test them. The runs have a frozen core, and on our test molecules r²SCAN's 2p shifts of Al, Si, P and S were on average 6 to 7% larger than all-electron PySCF's, by up to 0.6 eV, and some metals' were off by as large a share or more. A small shift whose initial- and final-state parts nearly cancel can be off by a larger one. A member with unlike atoms of an element gives the sort that its note names. Unless the quantity names an element, that atom can be of another element from one member to the next, as the one that binds comes first. Outside metals each face has its own zero, its vacuum level, so a change of binding energy between faces includes that of their potentials, and spectra wouldn't show it as it stands. Members can differ in their site and coverage, and their own records have the known errors."], "members": [{"member": "bare Al(111)", "note": "2p3/2 of surface Al bonded to 6 Al, and to C of the species; its sort is unchecked against measurements", "r²SCAN": -0.11, "RPBE": -0.06, "PBEsol": -0.04}, {"member": "bare Co(0001)", "note": "2p3/2 of surface Co bonded to 9 Co, and to C of the species; its own record has a doubt; its sort is unchecked against measurements", "r²SCAN": -0.05, "RPBE": -0.14, "PBEsol": -0.15}, {"member": "bare Mo(110)", "note": "3d5/2 of surface Mo bonded to 10 Mo, and to C of the species; its sort is unchecked against measurements", "r²SCAN": -0.15, "RPBE": -0.17, "PBEsol": -0.16}, {"member": "bare Ru(0001)", "note": "3d5/2 of surface Ru bonded to 9 Ru, and to C of the species; its sort is unchecked against measurements", "r²SCAN": -0.21, "RPBE": -0.2, "PBEsol": -0.18}, {"member": "bare Rh(111)", "note": "3d5/2 of surface Rh bonded to 9 Rh, and to C and Ga of the species; its sort is unchecked against measurements", "r²SCAN": -0.09, "RPBE": -0.13, "PBEsol": -0.15}, {"member": "bare Pd(111)", "note": "3d5/2 of surface Pd bonded to 9 Pd, and to C of the species; its sort is unchecked against measurements", "r²SCAN": 0.81, "RPBE": 0.71, "PBEsol": 0.66}, {"member": "bare Ta(110)", "note": "4f7/2 of surface Ta bonded to H and 10 Ta, and to C of the species; its sort is unchecked against measurements", "r²SCAN": 0.5, "RPBE": 0.46, "PBEsol": 0.46}, {"member": "bare W(110)", "note": "4f7/2 of surface W bonded to 10 W, and to C of the species; its sort is unchecked against measurements", "r²SCAN": -0.19, "RPBE": -0.18, "PBEsol": -0.17}, {"member": "bare Ir(111)", "note": "4f7/2 of surface Ir bonded to 9 Ir, and to C of the species; its sort is unchecked against measurements", "r²SCAN": -0.32, "RPBE": -0.31, "PBEsol": -0.31}, {"member": "bare Pt(111)", "note": "4f7/2 of surface Pt bonded to 9 Pt, and to C of the species; its sort is unchecked against measurements", "r²SCAN": 0.46, "RPBE": 0.38, "PBEsol": 0.34}], "agreement": {"margin": 0.1, "all methods": {"on_each_member's_sign": {"agree": 7, "disagree": 0, "too_close_to_tell": 3}, "on_each_pair's_order": {"agree": 29, "disagree": 0, "too_close_to_tell": 16}}, "RPBE against r²SCAN": {"on_each_member's_sign": {"agree": 7, "disagree": 0, "too_close_to_tell": 3}, "on_each_pair's_order": {"agree": 29, "disagree": 0, "too_close_to_tell": 16}, "mean_difference": -0.029, "mean_absolute_difference_as_percent_of_the_mean_size": 15.6, "mean_absolute_difference_in_changes_between_members_as_percent_of_their_mean_size": 14.3}, "PBEsol against r²SCAN": {"on_each_member's_sign": {"agree": 7, "disagree": 0, "too_close_to_tell": 3}, "on_each_pair's_order": {"agree": 29, "disagree": 0, "too_close_to_tell": 16}, "mean_difference": -0.035, "mean_absolute_difference_as_percent_of_the_mean_size": 21.1, "mean_absolute_difference_in_changes_between_members_as_percent_of_their_mean_size": 20.7}}}]}